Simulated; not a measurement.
{"formula": "Na4Ga3Ge3O12(BH4)", "space_group": "P-43n", "property": "elastic stiffness", "method": {"name": "r²SCAN, from the stresses under strains of about 1% with the atoms relaxed, at 0 K", "program": "dft", "known_error": "In our tests of r²SCAN on semiconductors and insulators without moments, the bulk modulus was typically 6% from the measured one (167 crystals), and the shear modulus 4%, mostly too high (57)."}, "notes": ["The constants are the independent ones, in Voigt's notation.", "The first three moduli are a polycrystal's, as Hill's means of Reuss's and Voigt's bounds, and they give the sound speeds and the Debye temperature. The hydrostatic bulk modulus is a single crystal's, in the limit of zero pressure. The minimum conductivity is Cahill's estimate of what vibrations alone would carry in the same solid fully disordered, at high temperature, and isn't the crystal's.", "An elastically stable crystal can still have unstable vibrations.", "The remaining notes are on the crystal's structure and ground state.", "The gap in r²SCAN is typically 20 to 30% too narrow, by our tests."], "structure": {"cell": {"a": 9.098}, "sites": [["Na", "8e", 0.1676, 0.1676, 0.1676], ["Ga", "6c", 0.25, 0.5, 0], ["Ge", "6d", 0.25, 0, 0.5], ["H", "8e", 0.4224, 0.4224, 0.4224], ["B", "2a", 0, 0, 0], ["O", "24i", 0.0836, 0.362, 0.6452]], "relaxed_in": "r²SCAN", "starting_structure": "a calculated one from the Materials Project"}, "values": {"bulk_modulus_GPa": 53.4, "shear_modulus_GPa": 21.2, "young_modulus_GPa": 56.1, "poisson_ratio": 0.32, "elastically_stable": true, "elastic_constants_GPa": {"C11": 72.7, "C12": 43.7, "C44": 27.4}, "density_g_per_cm3": 3.2, "hydrostatic_bulk_modulus_GPa": 53.4, "bulk_modulus_bounds_GPa": [53.4, 53.4], "shear_modulus_bounds_GPa": [20.1, 22.2], "universal_anisotropy_index": 0.52, "bulk_over_shear_modulus": 2.52, "young_moduli_along_x_y_z_GPa": [39.9, 39.9, 39.9], "linear_compressibilities_along_x_y_z_per_TPa": [6.25, 6.25, 6.25], "longitudinal_sound_speed_km_per_s": 5.05, "transverse_sound_speed_km_per_s": 2.57, "mean_sound_speed_km_per_s": 2.88, "debye_temperature_K": 357, "minimum_lattice_thermal_conductivity_W_per_m_K": 0.98}, "ground_state": {"method": "r²SCAN", "program": "dft", "energy_above_hull_meV_per_atom": 78, "magnetic_order": "none"}, "run_times": {"this_property": ["r²SCAN relaxation in a fixed cell for the elastic constants, 3 runs (54 atoms, 32 k-points): from 13 s (1 step) to 70 s (6 steps) on 16 vCPUs (AMD EPYC), summing to 2.5 min."]}}